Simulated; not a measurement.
{"formula": "Pt(PO4)(OH)", "space_group": "P-1", "property": "electric field gradients and quadrupole couplings", "method": {"name": "r²SCAN", "program": "dft", "known_error": "In our tests on 74 crystals, 83 quadrupole couplings of various elements lay typically 10% from the measured ones, and within 25% four times in five, though small ones can be far off."}, "notes": ["The gradients are for atoms at rest. Vzz is the tensor's principal value of largest size. A coupling is the size of eQVzz/h, for the isotope's tabulated quadrupole moment Q (Stone, IAEA, INDC(NDS)-0833, 2021). A site's number counts its element's sites in the structure's order.", "Spin–orbit coupling is left out, which can move the gradients at and beside Pt. In our tests it moved some heavy elements' by next to nothing, and Bi's in Bi₂Se₃ by over half.", "Our tests had no ²H. Where water or a CH₃, NH₃ or NH₄ group turns, a measured coupling is an average, and can be far smaller.", "The remaining notes are on the crystal's structure and ground state.", "In our tests on compounds of Rh, Ir, Pd, Pt or Au with oxygen or a halogen, the gap in r²SCAN was typically 30 to 50% narrower than HSE06's, which may itself be too wide."], "caution": "Some of these results are doubtful; see the notes after them.", "values": {"sites": {"Pt1": {"Vzz_1e21_V_per_m2": null}, "Pt2": {"Vzz_1e21_V_per_m2": null}, "H": {"Vzz_1e21_V_per_m2": 2.99, "asymmetry": 0.17, "isotope": "2H", "quadrupole_coupling_size_MHz": 0.206, "highest_NQR_line_MHz": 0.164}, "P": {"Vzz_1e21_V_per_m2": 1.85, "asymmetry": 0.34}, "O1": {"Vzz_1e21_V_per_m2": 12.8, "asymmetry": 0.56, "Vzz_axis": "at 33° to its shortest bond (to P)", "isotope": "17O", "quadrupole_coupling_size_MHz": 7.94, "highest_NQR_line_MHz": 2.26}, "O2": {"Vzz_1e21_V_per_m2": -15.1, "asymmetry": 0.23, "Vzz_axis": "at 72° to the line to its nearest atom, an H", "isotope": "17O", "quadrupole_coupling_size_MHz": 9.37, "highest_NQR_line_MHz": 2.78}, "O3": {"Vzz_1e21_V_per_m2": 14.2, "asymmetry": 0.54, "Vzz_axis": "at 26° to its shortest bond (to P)", "isotope": "17O", "quadrupole_coupling_size_MHz": 8.79, "highest_NQR_line_MHz": 2.51}, "O4": {"Vzz_1e21_V_per_m2": 12.6, "asymmetry": 0.91, "Vzz_axis": "at 34° to its shortest bond (to P)", "isotope": "17O", "quadrupole_coupling_size_MHz": 7.77, "highest_NQR_line_MHz": 2.08}, "O5": {"Vzz_1e21_V_per_m2": 13.9, "asymmetry": 0.6, "Vzz_axis": "at 27° to its shortest bond (to P)", "isotope": "17O", "quadrupole_coupling_size_MHz": 8.63, "highest_NQR_line_MHz": 2.44}}}, "structure": {"cell": {"a": 5.146, "b": 5.221, "c": 7.169, "alpha": 107.22, "beta": 108.12, "gamma": 98.71}, "sites": [["Pt", "1a", 0, 0, 0], ["Pt", "1b", 0, 0, 0.5], ["H", "2i", 0.334, 0.9571, 0.3127], ["P", "2i", 0.3276, 0.6646, 0.7554], ["O", "2i", 0.0924, 0.6656, 0.8434], ["O", "2i", 0.1238, 0.8933, 0.2541], ["O", "2i", 0.2755, 0.3703, 0.5992], ["O", "2i", 0.3339, 0.878, 0.6416], ["O", "2i", 0.3779, 0.2504, 0.069]], "relaxed_in": "r²SCAN", "starting_structure": "a guess, made by putting other elements into another crystal's structure, and relaxing or resizing it with learned potentials"}, "ground_state": {"method": "r²SCAN", "program": "dft", "energy_above_hull_meV_per_atom": 0, "magnetic_order": "none"}, "notes_on_the_results": {"notes": ["In 10²¹ V/m², Vzz comes out as −8.14 (asymmetry 0.52) at Pt1 and −4.17 (asymmetry 0.66) at Pt2. That isn't given as a value, since it's what is left of large parts that cancel, on which our codes have disagreed.", "By Löwdin's projections, O2's p orbital along the axis of Vzz holds 1.86 electrons, and the two across it 1.52 each on average; O3's p orbital along the axis of Vzz holds 1.47 electrons, and the two across it 1.79 each on average; O5's p orbital along the axis of Vzz holds 1.47 electrons, and the two across it 1.79 each on average. These counts move charge from anions to cations, so they compare only between sites with like neighbours, and to about 0.03 electron. In our tests such counts followed large changes of a gradient, but not always those of about 10%.", "Where the asymmetry is near 1, Vzz's sign and axis say little."]}, "run_times": {"this_property": ["r²SCAN single point with electric field gradients (16 atoms, 245 k-points): 6 s on 16 vCPUs (AMD EPYC).", "r²SCAN single point (16 atoms, 245 k-points): 11 s on 16 vCPUs (Intel Xeon).", "Together these used 4.5 vCPU-minutes."]}}